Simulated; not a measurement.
{"formula": "LaAl7", "space_group": "Fm-3m", "property": "relaxed structure and formation energy", "method": {"name": "r²SCAN", "program": "dft", "known_error": "On alloys and other crystals with few anions or none in our tests, it missed measured formation enthalpies by 0.05 eV per atom and volumes by 1.5% on average. Its competing phases and elements may have used any of our builds. Put on one zero, their energies agreed within 0.13 meV per atom in nine of ten, but about one magnetic run in fifty ended in another state."}, "notes": ["A learned potential took the relaxation's first steps, and DFT finished it. No distortion of lower symmetry was looked for, except any that an order of spins or orbitals brings, so the crystal may be unstable against one.", "The hull is built from a list of measured and predicted phases of these elements, in the same method. Most of those were relaxed by a learned potential and then loosely by DFT, which in a few left the potential's cell as it was.", "The states at the Fermi level are averaged over about 0.1 eV.", "A label such as Al1 counts that element's sites, in the structure's order.", "The formation energy is relative to double hcp La and fcc Al.", "Our list of phases has no other structure of this formula, so none was compared."], "values": {"formation_energy_eV_per_atom": 0.034, "energy_above_hull_meV_per_atom": 275, "cohesive_energy_eV_per_atom": 3.6, "band_gap_eV": 0.0, "states_at_fermi_level_per_eV_per_atom": 0.63, "unenhanced_sommerfeld_coefficient_mJ_per_K2_per_mol_of_atoms": 1.47, "density_g_per_cm3": 3.54, "volume_Å3_per_atom": 19.23, "magnetic_order": "none", "dimensions_of_bonding": 3, "is_polar": false, "nearest_neighbours_Å": {"Al–Al": 3.01, "La–Al": 3.01}, "neighbours": {"La": "12 Al at 3.01 Å [cuboctahedron]", "Al1": "12 Al at 3.01 Å [cuboctahedron]", "Al2": "2 La at 3.01 Å and 10 Al at 3.01 Å [cuboctahedron]"}, "lowest_mixture_of_other_formulas": [{"formula": "La3Al11", "space_group": "Immm", "share_of_atoms": 0.583, "formation_energy_eV_per_atom": -0.414, "structure_is_from": "the Materials Project"}, {"formula": "Al", "share_of_atoms": 0.417}], "energy_above_that_mixture_meV_per_atom": 275}, "structure": {"cell": {"a": 8.506}, "sites": [["La", "4a", 0, 0, 0], ["Al", "4b", 0.5, 0.5, 0.5], ["Al", "24d", 0, 0.25, 0.25]], "relaxed_in": "r²SCAN", "before_relaxation": {"source": "a guess, made by putting other elements into a known structure and scaling its cell", "space_group": "Fm-3m", "cell": {"a": 8.421}, "sites": [["La", "4a", 0, 0, 0], ["Al", "4b", 0.5, 0.5, 0.5], ["Al", "24d", 0, 0.25, 0.25]]}}, "notes_on_the_results": {"notes": ["No moments survive from a start with parallel spins."]}, "run_times": {"relaxation_and_ground_state": ["The learned potential PET-MAD, first guess at the structure, which DFT may not use (8 atoms): 12 s on 4 vCPUs (AMD EPYC).", "r²SCAN single point, 3 runs (8 atoms): from 4 s (6×6×6 k-mesh, light settings) to 8 s (4×4×4 k-mesh, spin-polarised) on 4 vCPUs (AMD EPYC), summing to 18 s.", "r²SCAN relaxation, 2 runs (8 atoms): 6 s (6×6×6 k-mesh, 5 steps) and 8 s (8×8×8 k-mesh, 4 steps) on 4 vCPUs (AMD EPYC).", "r²SCAN single point with band energies (8 atoms, 7×7×7 k-mesh, bands at 68 k-points): 9 s on 4 vCPUs (AMD EPYC).", "Together these used 3.5 vCPU-minutes."]}}